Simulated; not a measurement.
{"formula": "Na5CrCl8", "space_group": "Cmmm", "property": "magnetic ground state among collinear orders", "method": {"name": "r²SCAN+U+rVV10 (U = 1 eV on Cr)", "program": "dft", "known_error": "On oxides and halides with a U in our tests, it told rightly whether a magnet has a net moment or is an antiferromagnet in 158 of 184, missed measured ordered moments by 0.3 μB on average, and gave an order to 10 of 11 that really have none. Its competing phases and elements may have used any of our builds. Put on one zero, their energies agreed within 0.13 meV per atom in nine of ten, but about one magnetic run in fifty ended in another state."}, "notes": ["The moments are spins alone, and a site's is that within a sphere whose radius is about 0.4 of its atom's shortest bond.", "In our tests on five chlorides and bromides, the gap in r²SCAN with a U was up to 1.5 eV too narrow."], "caution": "Some of these results are doubtful; see the notes after them.", "structure": {"cell": {"a": 7.763, "b": 10.914, "c": 7.816}, "sites": [["Na", "2a", 0, 0, 0], ["Na", "8m", 0.25, 0.25, 0.2427], ["Cr", "2d", 0, 0, 0.5], ["Cl", "4i", 0, 0.2505, 0], ["Cl", "4j", 0, 0.2187, 0.5], ["Cl", "8o", 0.2173, 0, 0.287]], "relaxed_in": "r²SCAN+U+rVV10 (U = 1 eV on Cr)", "starting_structure": "a calculated one, made by putting other elements into a structure from the Materials Project or the Crystallography Open Database and relaxing it with the learned potential PET-OMat"}, "values": {"magnetic_order": "ferromagnetic", "kind_of_order_is_decided_in_this_method": false, "net_moment_μB_per_formula_unit": 3.0, "magnetisation_T": 0.11, "site_moments_μB": {"Cr": 2.76}, "list_of_orders": [{"order": "spins opposed in none of the Cr–Cr pairs at 6.70 Å and all at 7.82 Å", "energy_meV_per_magnetic_atom": 0.0}, {"order": "spins opposed in half of the Cr–Cr pairs at 6.70 Å and all at 7.82 Å", "energy_meV_per_magnetic_atom": 0.0}, {"order": "parallel spins", "energy_meV_per_magnetic_atom": 0}, {"order": "spins opposed in half of the Cr–Cr pairs at 6.70 Å and none at 7.82 Å", "energy_meV_per_magnetic_atom": 0.0}, {"order": "spins opposed in all of the Cr–Cr pairs at 6.70 Å and all at 7.82 Å", "energy_meV_per_magnetic_atom": 0.1}]}, "ground_state": {"method": "r²SCAN+U+rVV10", "program": "dft", "energy_above_hull_meV_per_atom": 12}, "notes_on_the_results": {"notes": ["By their coarse meshes of k-points, the list's energies can be several meV off.", "The lowest orders that were compared lie within 1 meV per magnetic atom of each other, so in this method the crystal would order only below about 10 K, if at all, unless other pairs of spins couple more strongly.", "The magnetic order is undecided, since the lowest states are too close to rank with confidence. One of them has opposed spins and no net moment, and the values are for another.", "This is the lowest state found from seven collinear starts. The list's distances and energies, per Cr, are from rougher runs with fewer k-points, on the structure relaxed from parallel spins. With the full k-points, and relaxed only where that promised a gain, the best other state lies within 0.1 meV per Cr of it. In the rougher runs, an opposed order at 0.0 meV per Cr has a gap in r²SCAN+U+rVV10 that is 0.09 eV wider than parallel spins'. The list leaves out further states, from +0.1 up."]}}